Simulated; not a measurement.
{"formula": "TlAgMgCl4", "space_group": "P2_1/m", "property": "orbital make-up of the electronic states", "method": {"name": "r²SCAN+rVV10, with Löwdin's projections of the states", "program": "our DFT code", "known_error": "In our tests on 61 crystals, our DFT code and VASP agreed within 0.05 eV on a centre and 1 point on a share nine times in ten, but another choice of orbitals often changes a share by 10 to 60% of itself, and typically moves a centre by 0.1 eV, or by 0.3 for an early metal's d and 0.7 for a metal's p."}, "notes": ["Our DFT code projects the states on free atoms' orbitals, made orthogonal by Löwdin's method, and our own script averages over energy, so counts and shares are approximate.", "A shell's centre is the mean energy of the middle 80% of its filled states, over all its element's atoms, and its marks are the means around their 10% and 90% points. Its count includes its share of the bonds, so a formally empty shell has one too.", "Energies are from the valence-band top, and states are counted down to −12 eV, or −17 for Tl 6s, Tl 6p and Cl 3p. A shell may have gaps between its marks, so its centre is a mean and needn't be a level. Weight in a distant band can pull a mark far out, and the centre too.", "The shares of the highest filled and the lowest empty state are means over any states that are degenerate with them. Those within 0.3 eV can differ, since a flatter band nearby can outweigh that state.", "These states are calculated without spin–orbit coupling, which would split Tl 6p.", "The remaining notes are on the crystal's structure and ground state.", "r²SCAN+rVV10 puts Cu's and Ag's filled d levels too high, so such a compound's gap is typically 1 to 2 eV too narrow, and can close.", "With spin–orbit coupling a gap in r²SCAN+rVV10 is usually too narrow, so it needn't be nearer the real one than the gap without."], "caution": "Some of these results are doubtful; see the notes after them.", "structure": {"cell": {"a": 6.358, "b": 6.894, "c": 8.565, "beta": 105.79}, "sites": [["Tl", "2e", 0.2344, 0.25, 0.0504], ["Ag", "2e", 0.1944, 0.25, 0.5387], ["Mg", "2e", 0.7686, 0.25, 0.6739], ["Cl", "2e", 0.5224, 0.25, 0.4188], ["Cl", "2e", 0.624, 0.25, 0.8937], ["Cl", "4f", 0.0293, -0.001, 0.7165]], "relaxed_in": "r²SCAN+rVV10", "starting_structure": "a calculated one from the Alexandria database"}, "values": {"filled_shells": {"Tl 6s": {"electrons_per_atom": 2.0, "centre_eV": -3.33, "lower_mark_eV": -4.7, "upper_mark_eV": -0.9}, "Tl 6p": {"electrons_per_atom": 0.7, "centre_eV": null, "lower_mark_eV": null, "upper_mark_eV": -1.2}, "Ag 4d": {"electrons_per_atom": 9.9, "centre_eV": -1.58, "lower_mark_eV": -3.2, "upper_mark_eV": -0.4}, "Cl 3p": {"electrons_per_atom": 5.6, "centre_eV": -2.31, "lower_mark_eV": -3.8, "upper_mark_eV": -0.7}}, "shares_within_0.3_eV_of_the_valence_band_top_percent": {"Cl 3p": 51, "Ag 4d": 43, "Tl 6s": 4, "Tl 6p": 1, "the rest": 1}, "shares_within_0.3_eV_of_the_conduction_band_bottom_percent": {"Tl 6p": 32, "Cl 3p": 10, "Tl 6s": 1, "the rest": 57}, "shares_of_the_highest_filled_state_percent": {"Cl 3p": 57, "Ag 4d": 43, "the rest": 1}, "shares_of_the_lowest_empty_state_percent": {"Tl 6p": 33, "Cl 3p": 9, "the rest": 58}}, "ground_state": {"method": "r²SCAN+rVV10", "program": "our DFT code", "energy_above_hull_meV_per_atom": 88, "magnetic_order": "none"}, "notes_on_the_results": {"notes": ["Part of Tl 6p lies far down, among the s bands, which pull its lower mark down to −14.6 eV, and can pull its centre too, which comes out at −5.23 eV, so neither is given as a value.", "The rest of the states lies in shells that aren't named, such as most elements' outer s, or in no orbital, as between the atoms. At the conduction-band bottom it is so large that the named shells are a poor description. Most metals' empty p shells aren't projected on, so their neighbours' counts and shares take in part of that weight."]}, "run_times": {"this_property": ["Our DFT code, r²SCAN+rVV10 single point with density of states (14 atoms, 48 k-points, 504-point k-mesh for the density of states): 54 s on 16 vCPUs (Intel Xeon)."]}}